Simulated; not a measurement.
{"property": "core-level binding energies and their shifts (XPS)", "surface": "hydroxylated wurtzite ZnO(0001), with 5.6 bridging OH per nm²", "species": "SiH2I2 (diiodosilane), after a reaction on the surface. It is split into SiH2 (bonded to the surface's O) and 2 × I (bonded to the surface's Zn). Within the adsorbate 2 I–Si bonds opened. Within the slab 7 Zn–O and 1 O–H bonds opened and 1 O–H bond formed.", "structure_from": "r²SCAN+rVV10 in our DFT code relaxed it, after a search with a learned potential. That search was for the whole adsorbate and met this product on the way, so other products may lie lower, and the barrier to it wasn't calculated. In that functional it lies at -5.50 eV from the clean slab and the free adsorbate.", "series": ["Core levels of the products of the adsorption of the disubstituted silanes, SiH2X2, on hydroxylated wurtzite ZnO(0001), with 5.6 bridging OH per nm², changing the group X", "Core levels of the products of the adsorption of SiH2I2 on hydroxylated (0001) faces of semiconductors, changing the compound", "Core levels of the products of the adsorption of SiH2I2 on hydroxylated crystalline oxides, changing the oxide"], "slab": "The slab was cut from the bulk crystal, with 4 bilayers, of which the lowest 2 are held. It has one OH for every two top Zn, at places that were sought with the learned potential PET-MAD and ranked in r²SCAN+rVV10. Its back has H on half of the O, which fills its bands. Here its cell has 14 H, 54 O, 48 Zn, Si and 2 I in all, on 1.08 nm², which makes 0.92 of the added species per nm². The slab is undoped, so the field of the crystal's spontaneous polarisation isn't screened by carriers.", "definition": "A binding energy is the energy that takes one electron out of that atom's core shell, with the other electrons relaxed and the nuclei held, as in the main line of an X-ray photoelectron spectrum (XPS). It counts from the clean face's vacuum level, with the substrate's own lines held where they are on the clean face, as spectra are aligned in practice. A measured spectrum counts from the sample's Fermi level, and so lies several eV lower, so it's the distances between the lines here, the substrate's included, that compare with one. A shift is this line less the other, so that a positive one is a higher binding energy. Its initial-state part is the change in the depth of the shell's Kohn–Sham level without a hole, and its final-state part is the rest, which is negative where the hole is better screened. Satellites, multiplets and vibrations are left out.", "method": "Plane-wave PAW DFT in VASP 6.6.1, in r²SCAN, HSE06 and PBEsol, all on that one structure, with a cutoff of 450 eV, real-space projectors, Gaussian smearing of 0.05 eV, the Γ point, and the Coulomb kernel cut off across the vacuum. The PAW files are H, O, Zn, Si_GW and I. Each energy is the difference of two self-consistent total energies, with and without the hole (ΔSCF). The hole is spherical and has no spin, and the rest of the core is frozen. The runs have no spin. The electron leaves the slab. Our own classical correction turns the thin slab, with a hole in every cell, into a thick solid with one hole. It treats the hole as a charge in a layered dielectric (after Komsa and Pasquarello, Phys. Rev. Lett. 110, 095505, 2013), whose permittivity is the slab's own answer to a field in r²SCAN. With a hole the bands' fillings are held, with few or no empty bands, so VASP's warnings of too few bands and of their order are expected. The energy is minimised until a step gains under 3 meV, or for at most 16 steps (twice, if those still gain over 30), in PBEsol from the ground state's orbitals, and then in each other functional from the last one's. That aims at the state which grows out of the ground state, though where the hole pulls an empty level down, electrons can drift into it. Charges are Bader's, from critic2, and count the hole's own. They're only a rough guide to a shift, since a hole makes its atom's basin swell, and the border between two atoms of one element moves easily. So a species' gain of Bader electrons overstates what the hole draws from the slab, most of all where its atom is bonded to the surface. A bond here is a distance within about 0.4 Å of the sum of two covalent radii. For H that is 0.3 Å, so a line's fragment may be named without an H that bridges to the surface.", "scale": "The calculation gives only differences, so each functional is made to match one measured line of each element, which no shift depends on: Si 2p3/2 at 107.1 eV in SiH4 gas (our estimate from the 107.3 eV that Ozaki et al., 2016 give for Si 2p, which we take for the doublet's centre); I 3d5/2 at 627.56 eV in HI gas (as given by Beach, 1985); Zn 2p3/2 at 1021.8 eV from the Fermi level in zinc (as given by the X-Ray Data Booklet), with HSE06 made to match r²SCAN on ZnMe2 gas instead; O 1s at 539.9 eV in H2O gas (as given by Ozaki et al., 2016). ", "known_errors": "Our lab check was on OH, water and small molecules on oxides, half of them on TiO₂. r²SCAN missed 14 measured shifts between two lines of one element in one sample by 0.30 eV on average, or 11% of their mean size (HSE06 by 0.31 eV and PBEsol by 0.29 eV), and by 1.1 at most, and had the right sign in 14 of the 14 of 0.2 eV or more. It missed 4 distances between lines of unlike elements by 0.34 eV on average, or 0.16% (HSE06 by 0.26 eV and PBEsol by 0.53 eV), and by 0.5 at most. That met our own marks. It had no case like this one, with such a species on this sort of substrate, so these values' errors may be larger. The scale of Zn is set in a metallic crystal, and carries over to other materials less well. On such scales r²SCAN's binding energies of gases were off from measurements by -0.1 to +0.1 eV for Sn, -1.2 to -0.3 eV for Ti, -1.1 to -0.3 eV for Cr, +0.3 to +0.4 eV for Fe and +0.2 to +0.9 eV for Co (at most 0.3%), and no other element was tested. A distance between such a line and another element's has that error too, and shifts between like compounds should be surer. On the molecules by which we chose the PAW files, r²SCAN's shifts differed on average from those of all-electron PySCF, whose whole core relaxes, by 0.18 eV for Si (7%; 6 molecules; 0.11 eV in the final-state part alone), 0.05 eV for I (1%; 3 molecules; 0.32 eV in the final-state part alone), 0.14 eV for Zn (6%; 3 molecules; 0.29 eV in the final-state part alone) and 0.03 eV for O (2%; 8 molecules; 0.05 eV in the final-state part alone). In tests on a few insulators and semiconductors, a line moved by 0.03 eV on average and 0.16 at most with the holes twice as far apart, at the same coverage (21 holes, in PBEsol); by 0.03 eV on average and 0.10 at most with a thicker slab (9 holes, in PBEsol); by 0.01 eV on average and 0.08 at most with a finer k-mesh (15 holes, in PBEsol); by 0.03 eV on average and 0.13 at most with a cutoff of 600 eV and exact projectors (9 holes, in r²SCAN). Between our thin slabs of one compound, the distance of the substrate's own lines from each other varies by up to about 0.4 eV (0.7 in SrTiO₃). No shift of a surface species from a free molecule was checked against measurements, and such a one also has the error of the face's vacuum level. The lines are for this coverage, and include the field of the species in the other cells. In three PBEsol tests outside metals, a quarter of the coverage moved a line by 0.14 to 0.37 eV, or 14 to 27% of the species' change to the vacuum level. A line also depends on its structure: bonds 0.02 Å shorter moved one molecule's Hf 4f by 0.22 eV.", "not_calculated": "The lines of 3 further sorts of atom in or beside the species.", "substrate": {"about": "Its own lines are of a hole on one atom near the clean slab's middle, which is only 5 Å under its outermost atoms, moved by their initial-state shifts to the mean of that element's atoms there.", "doubt": "This polar slab has a field of its own, which tilted the inner levels by about 0.14 eV a bilayer in a PBEsol test of one ending. That lowers the top's lines against the substrate's own by roughly 0.2 eV, which isn't taken out, and can be most of a shift.", "binding_energy_eV": {"Zn 2p3/2": {"r²SCAN": 1024.07, "HSE06": 1024.06, "PBEsol": 1024.09}, "O 1s": {"r²SCAN": 533.28, "HSE06": 533.11, "PBEsol": 533.52}}, "standard_deviation_of_those_atoms'_levels_in_r²SCAN_eV": {"Zn": 0.13, "O": 0.07}, "electronic_permittivity_in_the_slab's_middle_in_r²SCAN": 4.5, "change_of_the_vacuum_level_from_the_clean_face's_in_r²SCAN_eV": 1.86}, "lines": [{"line": "Si 2p3/2", "atom": "Si1", "which_is": "Si in SiH2, bonded to 2 H, and to 2 O of the surface", "atoms_like_it_with_itself": 1, "bond_lengths_ang": {"H": [1.48, 1.53], "surface O": [1.59, 1.67]}, "height_over_the_clean_face's_outermost_heavy_atom_ang": 1.1, "binding_energy_eV": {"r²SCAN": 104.69, "HSE06": 104.69, "PBEsol": 104.6}, "shifts": [{"from": "free SiH2I2's Si bonded to 2 H and 2 I", "eV": {"r²SCAN": -3.33, "HSE06": -3.38, "PBEsol": -3.37}, "initial-state_part_in_r²SCAN_eV": -2.75, "final-state_part_in_r²SCAN_eV": -0.58}], "in_r²SCAN": {"bader_charge_without_and_with_the_hole_e": [2.94, 2.53], "species'_gain_of_bader_electrons_with_the_hole": 0.49, "correction_for_the_hole's_images_already_included_eV": 3.12}}, {"line": "I 3d5/2", "atom": "I2", "which_is": "I, bonded to Zn of the surface", "atoms_like_it_with_itself": 2, "bond_lengths_ang": {"surface Zn": [2.62]}, "hydrogen_bonds": ["accepted from O, 2.86 Å from the H"], "height_over_the_clean_face's_outermost_heavy_atom_ang": 1.3, "binding_energy_eV": {"r²SCAN": 622.51, "HSE06": 622.46, "PBEsol": 622.63}, "shifts": [{"from": "free SiH2I2's I bonded to Si", "eV": {"r²SCAN": -4.12, "HSE06": -4.18, "PBEsol": -4.02}, "initial-state_part_in_r²SCAN_eV": -2.63, "final-state_part_in_r²SCAN_eV": -1.49}], "in_r²SCAN": {"bader_charge_without_and_with_the_hole_e": [-0.57, 0.1], "species'_gain_of_bader_electrons_with_the_hole": 0.29, "correction_for_the_hole's_images_already_included_eV": 3.12}}, {"line": "Zn 2p3/2", "atom": "Zn3", "which_is": "surface Zn bonded to 3 O, and to I of the species", "atoms_like_it_with_itself": 2, "bond_lengths_ang": {"O": [1.94, 1.98, 2.0], "species I": [2.62]}, "height_over_the_clean_face's_outermost_heavy_atom_ang": -1.2, "binding_energy_eV": {"r²SCAN": 1024.4, "HSE06": 1024.41, "PBEsol": 1024.4}, "shifts": [{"from": "the substrate's own line", "eV": {"r²SCAN": 0.33, "HSE06": 0.35, "PBEsol": 0.31}, "initial-state_part_in_r²SCAN_eV": 0.45, "final-state_part_in_r²SCAN_eV": -0.12}], "in_r²SCAN": {"bader_charge_without_and_with_the_hole_e": [1.16, 1.7], "range_of_the_like_atoms'_initial-state_shifts_from_this_one_eV": [0.0, 0.17], "correction_for_the_hole's_images_already_included_eV": 2.94}}, {"line": "O 1s", "atom": "O4", "which_is": "surface O bonded to H and Zn, and to Si of the species", "atoms_like_it_with_itself": 1, "bond_lengths_ang": {"H": [1.01], "Zn": [2.08], "species Si": [1.67]}, "hydrogen_bonds": ["donated to O, 1.64 Å from the H"], "height_over_the_clean_face's_outermost_heavy_atom_ang": 0.5, "binding_energy_eV": {"r²SCAN": 535.57, "HSE06": 535.47, "PBEsol": 535.58}, "shifts": [{"from": "the substrate's own line", "eV": {"r²SCAN": 2.29, "HSE06": 2.36, "PBEsol": 2.06}, "initial-state_part_in_r²SCAN_eV": 0.96, "final-state_part_in_r²SCAN_eV": 1.33}], "in_r²SCAN": {"bader_charge_without_and_with_the_hole_e": [-1.51, -0.92], "correction_for_the_hole's_images_already_included_eV": 3.05}}, {"line": "O 1s", "atom": "O5", "which_is": "surface O bonded to 2 H and Zn", "atoms_like_it_with_itself": 1, "bond_lengths_ang": {"H": [0.96, 1.0], "Zn": [2.03]}, "hydrogen_bonds": ["donated to I, 2.86 Å from the H", "donated to O, 1.66 Å from the H"], "height_over_the_clean_face's_outermost_heavy_atom_ang": 0.6, "binding_energy_eV": {"r²SCAN": 536.38, "HSE06": 536.31, "PBEsol": 536.33}, "shifts": [{"from": "the substrate's own line", "eV": {"r²SCAN": 3.11, "HSE06": 3.2, "PBEsol": 2.81}, "initial-state_part_in_r²SCAN_eV": 1.25, "final-state_part_in_r²SCAN_eV": 1.86}], "in_r²SCAN": {"bader_charge_without_and_with_the_hole_e": [-1.34, -0.85], "correction_for_the_hole's_images_already_included_eV": 3.07}}, {"line": "O 1s", "atom": "O6", "which_is": "surface O bonded to Zn, and to Si of the species", "atoms_like_it_with_itself": 1, "bond_lengths_ang": {"Zn": [1.97], "species Si": [1.59]}, "hydrogen_bonds": ["accepted from O, 1.66 Å from the H"], "height_over_the_clean_face's_outermost_heavy_atom_ang": 0.6, "binding_energy_eV": {"r²SCAN": 533.74, "HSE06": 533.61, "PBEsol": 533.89}, "shifts": [{"from": "the substrate's own line", "eV": {"r²SCAN": 0.46, "HSE06": 0.49, "PBEsol": 0.36}, "initial-state_part_in_r²SCAN_eV": -0.45, "final-state_part_in_r²SCAN_eV": 0.91}], "in_r²SCAN": {"bader_charge_without_and_with_the_hole_e": [-1.51, -0.87], "correction_for_the_hole's_images_already_included_eV": 3.07}}], "agreement_of_the_functionals": {"shifts_whose_sign_they_agree_on": 6, "shifts_whose_sign_they_disagree_on": 0, "their_mean_span": "0.18 eV, or 8% of the shifts' mean size"}, "clean_face's_top_atoms'_binding_energies_in_r²SCAN_eV": ["O bonded to H and 3 Zn, 0.0 Å deep: 534.63", "Zn bonded to 5 O, 1.1 Å deep: 1024.53", "Zn bonded to 4 O, 1.4 Å deep: 1024.38", "O bonded to 4 Zn, 1.7 Å deep: 533.29", "O bonded to 4 Zn, 2.1 Å deep: 533.06"], "structure": {"about": "In Å, with z along the outward normal. The atoms with lines are numbered, and the rest of the species and the slab's nearest atoms follow.", "cell_ang": [[11.174, 0.0, 0.0], [-5.587, 9.677, 0.0], [0.0, 0.0, 24.0]], "atoms": ["Si1 0.00 0.00 0.00", "I2 4.12 2.33 0.16", "Zn3 4.80 1.83 -2.32", "O4 -0.89 1.29 -0.58", "O5 5.16 5.64 -0.47", "O6 -0.52 -1.42 -0.51", "H 1.37 0.32 -0.60", "H 0.11 0.11 1.47", "I 3.47 -3.11 -0.02", "H 4.77 5.11 0.24", "H 5.12 6.62 -0.28", "H -1.88 1.43 -0.43", "O 5.71 0.26 -3.00", "Zn -0.72 -1.53 -2.46", "O 5.84 3.39 -2.96", "O 2.91 1.88 -2.96", "Zn 4.94 5.03 -2.40", "Zn 2.08 0.18 -2.54", "Zn -0.72 1.70 -2.60", "O -3.44 1.77 -0.80", "Zn 2.21 -3.13 -2.34", "O 0.25 0.08 -3.11", "O 0.38 -3.07 -3.02", "H -4.09 1.87 -0.09", "O -2.55 1.59 -3.15", "Zn 4.96 -4.70 -2.28", "Zn 3.02 1.80 -4.94", "Zn -3.47 3.13 -2.34", "Zn 4.98 -1.46 -2.28", "O -2.59 -1.49 -2.95", "Zn 5.81 3.38 -4.95", "Zn 7.56 0.13 -2.18", "Zn 5.78 0.17 -4.95"]}, "run_times": ["the ground state of a slab in VASP, in PBEsol and then r²SCAN and then HSE06, with its answer to a field (119 atoms): 1,493 s on 16 vCPUs (AMD EPYC).", "a core hole of a slab in VASP, in PBEsol and then r²SCAN and then HSE06, 6 runs (119 atoms): 1,558 to 1,853 s each on 16 vCPUs (AMD EPYC, Intel Xeon)."]}